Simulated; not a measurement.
{"step": "AlH(CH3)2* → AlH(CH3)* + CH3*", "covered_by": "CH3*, 8 in the cell, or 7.9 a nm²", "face": "RhAl(110)", "about": "Part of a network of reactions for the thermal atomic layer deposition of RhAl on itself. The slab was cut from the crystal at rev-vdW-DF2's lattice (a = 2.990 Å), and is 6.4 Å thick, with its lowest 50% of atoms held and Al and Rh outermost. In rev-vdW-DF2 it had the lowest surface energy of 8 endings of 5 low-index faces that aren't polar, each in its smallest cell, at chemical potentials midway between those of the film's equilibria with its two neighbouring solids. In rev-vdW-DF2's tests of this slab with Cl, CO and an adatom, a finer k-mesh than the energies' moved an energy of adsorption by up to 0.04 eV (2.3%), a wider cell (where the site was the same) by 0.009 eV (0.5%), and more held layers by 0.06 eV (3.7%), where the percentages are of those energies' mean size.", "method": "Plane-wave PAW DFT in our DFT code. rev-vdW-DF2 made the structures and vibrations, from starts that learned potentials proposed, and r²SCAN+rVV10, optB88-vdW and RPBE are single points on those structures. optB88-vdW is close kin to rev-vdW-DF2, so their agreement shows little. RPBE has no dispersion, so it binds large fragments too weakly, to the slab and to each other. A star marks what is adsorbed. Energies are electronic, with no zero-point energy unless they say so. PET-MAD ran with D3 dispersion. The slab is Al32Rh32, with its lowest 32 atoms held, in a cell of 1.01 nm² by 25 Å, with a dipole correction. Its k-mesh is 2×2 shifted for structures and 3×3 for energies, which are extrapolated from a Gaussian smearing of 0.2 eV. Each energy had a search for lower electronic states. rev-vdW-DF2's also tested for a magnet, and the other methods have spin only where it found one. In a bond or a structure the slab's atoms are marked (s) and the layer's (l), and z is from the slab's highest atom under the layer alone. Atoms count as bonded within 1.22 times the sum of their covalent radii plus 0.1 Å, and hollows of different stacking aren't told apart. Wavenumbers are with the slab held still, so by the reduced mass the stretch of a bond to one of its atoms is too low, by up to about half where that atom is much the lighter. The layer is held still too, so the stretch of a heavy atom's bond to one of its light atoms can be several times too low. The layer's copies are spectators, and whatever the equation names is added to them. Every structure has that same count, which stay whole on the slab but are arranged anew, and its energy is taken against the layer alone, as its own search arranged it, which needn't be the lowest way. What is added can squeeze the spectators into the rest of a small cell, which can cost more than on a wide face at this coverage. Only a metal atom that is added, bare or in a complex, may bond to spectators, and not if one of its ligands is their like. Any other bond to one counts as another species, and so as another step. Whether such a layer would form, or last at a process's temperature, isn't tested here. Each reactant and product is at its lowest found, in a cell of its own with the whole layer. But AlH(CH3)2* was sought by landing the free molecule, so a lower form may lie behind a barrier. A path may pass through such a form, and the values still count from the given one.", "the_layer_alone_in_rev-vdW-DF2": {"copies_by_their_bonds": {"C to 1 Rh": 8}}, "search": "The learned potential PET-MAD began 36 scans and 80 guesses with the bonds half made, tried tops in 96 further arrangements of the spectators, and refined the lowest. DFT tried 3 of its lowest paths, and a lower one may exist. Moves between sites, of the spectators too, are taken to be faster than the step.", "known_errors": ["Against 15 barriers of small molecules on Ru, Rh, Ir and NiAl, derived from measurements (three are those of functionals that match molecular beams, one of them RPBE), the mean absolute error was 0.41 eV (46% of the mean size) in rev-vdW-DF2, 0.50 (55%) in r²SCAN+rVV10, 0.35 (39%) in optB88-vdW and 0.16 (18%) in RPBE. On average rev-vdW-DF2 put the 7 from the gas 0.56 eV (77%) too low, the 5 splittings on the surface 0.29 eV (31%) too low and the 3 recombinations 0.28 eV (22%) too high. In rev-vdW-DF2, 29 differences between them of over 0.2 eV (0.87 on average) were 58% off, and 86% had the right sign. So rev-vdW-DF2 missed our pass mark (0.2 eV and 25%, with differences under 50% off and 85% right in sign). RPBE met it. Trends between faces are barely tested. No measured case had a halogen, a precursor or a large ligand, or was on Mo or a silicide.", "In all 26 whole reactions that were checked against tabulated enthalpies (of metal halides, carbonyls and RuO₄), all four methods put the way from the gaseous precursor to the film too far uphill, by a mean 1.6 to 1.9 eV a molecule (47% to 57% of the mean size). Their spread doesn't show this error, and how it's shared among the steps is unknown.", "That check is of clean faces. Among spectators only two values were checked, water's binding among O on Ru and CO's barrier to burning among O on Rh (with 0.44 of a layer, against the measured 0.5), and the mean absolute error was 0.18 eV (20% of the mean size) in rev-vdW-DF2, 0.33 (37%) in r²SCAN+rVV10, 0.18 (21%) in optB88-vdW and 0.27 (30%) in RPBE. These are too few for a pass.", "A lower arrangement may exist. A fragment that is no step's reactant has seldom had such a start.", "Of 161 random states and tops on covered faces, a search twice as long from another seed found one lower by over 0.1 eV for 29 (18%), by 1.12 eV at most, and only a higher one for 25. It found one for 1 of the 2 that had none.", "In 14 random cases with no spin in the narrower cells, VASP's r²SCAN+rVV10 gave the saddles' heights over their two ends within 0.008 eV of this program's on average (1.0% of their mean size), and 0.04 eV at worst."], "outcome": "The top is a saddle that was converged on DFT's forces, with a negative curvature along its mode. DFT relaxations from its two sides gave the structures before and after it. Those could stop at 0.05 eV/Å, so either may be a shelf and no true minimum.", "top_above_the_reactants_eV": {"covered": {"rev-vdW-DF2": 1.29, "r²SCAN+rVV10": 0.96, "optB88-vdW": 1.36, "RPBE": 2.39, "range": "1.43 eV, 95% of their mean size (0.40 eV without RPBE)"}}, "top_above_the_free_molecule_eV": {"covered": {"rev-vdW-DF2": 0.79, "r²SCAN+rVV10": 0.35, "optB88-vdW": 0.75, "RPBE": 2.48, "range": "2.13 eV, 195% of their mean size (0.44 eV without RPBE)", "signs": "agree"}}, "top_above_the_products_eV": {"covered": {"rev-vdW-DF2": 1.05, "r²SCAN+rVV10": 1.39, "optB88-vdW": 0.83, "RPBE": 0.93, "range": "0.56 eV, 53% of their mean size (0.56 eV without RPBE)"}}, "reaction_energy_eV": {"covered": {"rev-vdW-DF2": 0.24, "r²SCAN+rVV10": -0.43, "optB88-vdW": 0.53, "RPBE": 1.46, "range": "1.89 eV, 284% of their mean size (0.96 eV without RPBE)", "signs": "differ"}, "clean": {"rev-vdW-DF2": -0.19, "r²SCAN+rVV10": -0.35, "optB88-vdW": -0.06, "RPBE": -0.05}}, "rates": {"about": "By transition-state theory, at kT/h over the highest in free energy of the top and the two sides, with no tunnelling, diffusion or count of equivalent paths. Where two fragments meet, a constant is per site, and is to be multiplied by both coverages. The adsorbate's atoms vibrate harmonically on a rigid slab, with imaginary modes and those under 50 cm⁻¹ raised to that, which understates the entropy of what is loosely bound. They leave out the layer's own vibrations and the entropy of its arrangements.", "°C": [200, 300, 400], "forward": {"rev-vdW-DF2_zero_point_change_to_the_top_eV": 0.03, "rev-vdW-DF2_prefactor_over_the_top_at_300_°C_per_s": "2.2e+10", "log10_rate_constant_per_s": {"rev-vdW-DF2": [-3.7, -1.3, 0.4], "r²SCAN+rVV10": [-0.2, 1.6, 2.8], "optB88-vdW": [-4.4, -1.9, -0.1], "RPBE": [-15.4, -11.0, -7.8], "range": [15.2, 12.6, 10.6], "range_without_RPBE": [4.2, 3.5, 2.9]}}, "backward": {"rev-vdW-DF2_zero_point_change_to_the_top_eV": -0.01, "rev-vdW-DF2_prefactor_over_the_top_at_300_°C_per_s": "1.7e+12", "log10_rate_constant_per_s": {"rev-vdW-DF2": [1.1, 3.1, 4.4], "r²SCAN+rVV10": [-2.5, 0.1, 1.9], "optB88-vdW": [3.4, 5.0, 6.1], "RPBE": [2.4, 4.1, 5.3], "range": [5.9, 4.9, 4.2], "range_without_RPBE": [5.9, 4.9, 4.2]}}, "from_the_gas": {"about": "Of an ideal gas that is trapped at every collision, and then either leaves or takes this step, on 15 sites a nm². It assumes a free way to where the path begins, which may be a ready hole in the layer, so the real chance may be orders of magnitude lower.", "collisions_per_site_and_s_at_10_Pa": [11000.0, 9600.0, 8900.0], "log10_chance_per_collision_if_the_way_in_is_free": {"rev-vdW-DF2": [-15.9, -14.2, -13.0], "r²SCAN+rVV10": [-11.2, -10.3, -9.7], "optB88-vdW": [-15.5, -13.9, -12.7], "RPBE": [-33.8, -29.0, -25.6], "range": [22.6, 18.7, 15.9], "range_without_RPBE": [4.7, 3.9, 3.3]}}}, "in_rev-vdW-DF2": {"apart": {"AlH(CH3)2*": "it lies clear of the slab", "AlH(CH3)*": "Al to 2 Al and 2 Rh; H to 1 Rh", "CH3*": "C to 1 Al and 1 Rh"}, "along_the_path": {"before": {"eV_against_the_top_on_the_structures_mesh": -1.11, "parting_Al1–C2_Å": 1.98, "bonded": "Al to 2 Al and 2 Rh; H to 1 Rh"}, "top": {"eV_against_the_top_on_the_structures_mesh": 0.0, "parting_Al1–C2_Å": 2.58, "bonded": "Al to 2 Al and 2 Rh; C to 1 Al; H to 1 Rh"}, "after": {"eV_against_the_top_on_the_structures_mesh": -0.17, "parting_Al1–C2_Å": 3.37, "bonded": "Al to 2 Al and 2 Rh; C to 1 Al and 1 Rh; H to 1 Rh"}}, "at_the_top": {"bonds_to_the_slab_Å": {"Al1–Rh(s)": [2.43, 2.56], "Al1–Al(s)": [2.67, 3.08], "C2–Al(s)": [2.12], "H10–Rh(s)": [1.64]}, "own_bonds_Å": {"Al1–C6": 1.98, "Al1–H10": 1.89}, "bader_charge_e": 0.25, "bader_charges_e": {"Al1": 2.0, "C2": -0.72, "C6": -0.71}, "work_function_eV": {"the_layer_alone": 4.65, "with_it": 4.5}, "wavenumbers_cm-1": "140i 106 125 161 194 217 255 296 374 395 422 529 588 625 649 664 897 1182 1187 1359 1371 1398 1400 1802 2768 2926 2944 2996 3013 3111", "to_the_nearest_spectators_Å": ["H10–H(l) 2.11", "H5–C(l) 2.34", "H4–C(l) 2.47"], "structure_Å": "Al1 0.00 0.00 1.88; C2 -2.25 1.24 2.03; H3 -3.37 1.30 2.00; H4 -1.93 2.18 2.48; H5 -2.09 0.43 2.76; C6 0.31 -0.29 3.81; H7 0.17 -1.35 4.07; H8 -0.37 0.30 4.44; H9 1.34 -0.02 4.10; H10 -0.91 -1.63 1.53; Al(s) 1.92 -1.41 -0.07; Al(s) -1.59 1.07 0.03; Rh(s) 0.99 0.93 -0.14; Rh(s) -0.73 -1.46 -0.09; H(l) -1.60 -3.35 2.52; C(l) -3.50 -1.43 2.68; C(l) -2.92 4.36 1.86"}}, "notes": ["AlH(CH3)2* is bound differently on the clean face (Al to 2 Al and 2 Rh; H to 1 Rh), so the two faces' values are of unlike states.", "The clean face's top is no saddle."], "notes_on_the_results": {"doubts": ["AlH(CH3)2* on the clean face is 0.44 eV higher in rev-vdW-DF2 in the lowest pose found with no bond past the usual limit.", "AlH(CH3)*, with the layer, moves an atom of the slab by about 0.78 Å, so it doesn't simply lie on the face as that was cut.", "AlH(CH3)* on the clean face is 0.62 eV higher in rev-vdW-DF2 in the lowest pose found with no bond past the usual limit.", "The top, with the layer, moves an atom of the slab by about 0.8 Å, so it doesn't simply lie on the face as that was cut."]}, "run_times": ["a search for a fragment's layers with the learned potential PET-MAD (120 atoms): 3,419 s on 16 vCPUs (AMD EPYC).", "anneals by molecular dynamics, and relaxations with a learned potential, and not DFT (96 atoms): 130 s on one shared H100.", "relaxations with a learned potential, and not DFT (96 atoms): 2 s on one shared H100.", "rev-vdW-DF2 relaxation of a slab in our DFT code, 5 runs (96 atoms): 85 to 281 s each on 16 vCPUs (AMD EPYC, Intel Xeon).", "rev-vdW-DF2 single point on a slab in our DFT code, with a search for lower electronic states, 4 runs (96 to 106 atoms): 20 to 443 s each on 16 vCPUs (AMD EPYC, Intel Xeon).", "a search for a fragment's poses with the learned potential PET-MAD (74 atoms): 1,242 s on 16 vCPUs (Intel Xeon).", "a search for a step's saddles with the learned potential PET-MAD, 2 runs (74 to 106 atoms): 701 to 3,543 s each on 16 vCPUs (AMD EPYC).", "a search for a fragment's poses among spectators with the learned potential PET-MAD (106 atoms): 661 s on 16 vCPUs (Intel Xeon).", "rev-vdW-DF2 search for a saddle and its ends in our DFT code, with the learned potential PET-MAD choosing the steps (106 atoms): 4,262 s on 16 vCPUs (AMD EPYC).", "r²SCAN+rVV10 single point on a slab in our DFT code, with a search for lower electronic states, 2 runs (96 to 106 atoms): 149 to 225 s each on 16 vCPUs (Intel Xeon).", "optB88-vdW single point on a slab in our DFT code, with a search for lower electronic states, 2 runs (96 to 106 atoms): 65 to 78 s each on 16 vCPUs (Intel Xeon).", "RPBE single point on a slab in our DFT code, with a search for lower electronic states, 2 runs (96 to 106 atoms): 44 to 65 s each on 16 vCPUs (Intel Xeon).", "rev-vdW-DF2 force constants of an adsorbate by finite differences in our DFT code, 2 runs (106 atoms): 223 to 555 s each on 16 vCPUs (AMD EPYC, Intel Xeon)."]}